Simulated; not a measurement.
{"series": "Hf(CH3)2Cp2* → Hf(cyclo[CCHCHCHCH])(CH3)2(Cp)* + H* (Cp is cyclopentadienyl, C5H5), on the clean faces of conductors", "what_changes": "the face", "about": "These values are gathered from the members' own records, and the series may have further members that aren't given here. A pair of members is compared in the methods that have both. The methods disagree on it if two put it in opposite orders, each by more than any stated margin, and it's otherwise too close to tell if one is within that margin. Signs are counted likewise. A percentage is null where the mean size is within the margin. Agreement between methods doesn't show that they're right.", "quantities": [{"quantity": "the reaction's energy, in eV", "methods_and_checks": ["Plane-wave PAW DFT. rev-vdW-DF2 made the structures and vibrations, from starts that learned potentials proposed, and r²SCAN+rVV10, optB88-vdW and RPBE are single points on those structures. optB88-vdW is close kin to rev-vdW-DF2, so their agreement shows little, and RPBE has no dispersion, so it binds large fragments too weakly. A star marks what is adsorbed. Each fragment is alone in its cell on a clean face, where a film that grows is crowded and rough. Energies are electronic, with no zero-point energy unless they say so. Against 9 binding energies of H, O and small molecules on Ru, Rh and Ir, derived from measurements, the mean absolute error was 0.33 eV (29% of the mean size) in rev-vdW-DF2, 0.49 (43%) in r²SCAN+rVV10, 0.33 (29%) in optB88-vdW and 0.29 (25%) in RPBE. In rev-vdW-DF2, all of them were too strong. RPBE's error is mostly that of NH₃ and two alkanes, which it binds too weakly or not at all. In rev-vdW-DF2, 7 differences between them of over 0.2 eV (0.61 on average) were 25% off, and 100% had the right sign. So rev-vdW-DF2 missed our pass mark (0.2 eV and 25%, with differences under 50% off and 85% right in sign). Trends between faces are barely tested. No measured case had a halogen, a precursor or a large ligand, or was on Mo or a compound. In all 26 whole reactions that were checked against tabulated enthalpies (of metal halides, carbonyls and RuO₄), all four methods put the way from the gaseous precursor to the film too far uphill, by a mean 1.6 to 1.9 eV a molecule (47% to 57% of the mean size). Their spread doesn't show this error, and how it's shared among the steps is unknown."], "members": [{"member": "HfN(100)", "note": "Hf(CH3)2Cp2* is taken as it lands from the gas, with no full bond from its Hf to the slab. A form with one may be much lower, and may be the one in which it lands on another face. ", "rev-vdW-DF2": -1.73, "r²SCAN+rVV10": -2.3, "optB88-vdW": -1.91, "RPBE": -0.59}, {"member": "HfSi(210)", "note": "Hf(CH3)2Cp2* is taken as it lands from the gas, with no full bond from its Hf to the slab. A form with one may be much lower, and may be the one in which it lands on another face. Hf(cyclo[CCHCHCHCH])(CH3)2(Cp)* has a ring that lies on the slab, and holds its Hf by only one carbon, so it's well on the way to splitting.", "rev-vdW-DF2": -0.54, "r²SCAN+rVV10": -0.47, "optB88-vdW": -0.3, "RPBE": 0.71}]}, {"quantity": "the barrier, as the rise from the reactants to the highest of them, the top and the products, in eV"}]}